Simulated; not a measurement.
{"formula": "HfSeS", "space_group": "P3m1", "property": "band gap under pressure", "method": {"name": "r²SCAN+rVV10, from cells of slightly less and more volume with the shape and atoms relaxed, at 0 K", "program": "dft", "known_error": "In our tests of r²SCAN on nine mostly stiff crystals without moments, the gap's dE/d ln V was on average 1.0 eV from the measured one and its dE/dP 7 meV per GPa, though a soft crystal's error per GPa can be many times that."}, "notes": ["Its molecules, chains or layers are only weakly bound to one another, so the modulus, and any slope per GPa, is rough.", "The slopes leave out spin–orbit coupling, which can change them.", "The remaining notes are on the crystal's structure and ground state.", "With spin–orbit coupling a gap in r²SCAN+rVV10 is usually too narrow, so it needn't be nearer the real one than the gap without."], "caution": "Some of these results are doubtful; see the notes after them.", "structure": {"cell": {"a": 3.69, "c": 6.051}, "sites": [["Hf", "1a", 0, 0, 0], ["Se", "1b", "1/3", "2/3", 0.2655], ["S", "1c", "2/3", "1/3", 0.7708]], "relaxed_in": "r²SCAN+rVV10", "starting_structure": "a calculated one from the Materials Project"}, "values": {"gap_slope_with_pressure_meV_per_GPa": null, "gap_slope_with_log_volume_eV": null, "least_direct_gap_slope_with_log_volume_eV": null, "hydrostatic_bulk_modulus_GPa": 29.0}, "ground_state": {"method": "r²SCAN+rVV10", "program": "dft", "energy_above_hull_meV_per_atom": 2, "band_gap_eV": 1.0, "band_gap_with_spin_orbit_eV": 0.88, "magnetic_order": "none"}, "notes_on_the_results": {"notes": ["With 2% less and more volume (steps of 0.02 in ln V), and the shape and atoms relaxed, the pressure changes by +0.64 and −0.52 GPa, which is a bulk modulus of 29.0 GPa. Each 1% of volume changes a by 0.13% and c by 0.74%.", "The r²SCAN+rVV10 gap changes by −28 meV when squeezed and by +38 meV when stretched. Those make no single slope. The squeezed side alone gives a dE/d ln V of 1.40 eV and the stretched side 1.92, and neither counts as a result.", "The least direct gap changes by 0 meV when squeezed and by +10 meV when stretched. Those make no single slope. The squeezed side alone gives a dE/d ln V of −0.02 eV and the stretched side 0.51, and neither counts as a result.", "The remaining notes are on the crystal's structure and ground state.", "At its size, the gap in r²SCAN+rVV10 is typically 20 to 40% too narrow, by our tests, and can be under half the real one."]}, "run_times": {"this_property": ["r²SCAN+rVV10 relaxation in a fixed cell, 5 runs (3 atoms, 600 k-points): from 10 s (1 step) to 19 s (4 steps) on 4 vCPUs (AMD EPYC), summing to 74 s.", "r²SCAN+rVV10 single point with band energies, 3 runs (3 atoms, bands at 38 k-points): from 4 s (450 k-points) to 7 s (144 k-points) on 4 vCPUs (AMD EPYC), summing to 15 s.", "Together these used 5.9 vCPU-minutes."]}}